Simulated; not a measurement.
{"formula": "AgAsTeO6", "space_group": "P-31c", "property": "point defect", "of": {"defect": "Sr on Ag's site"}, "method": {"name": "HSE06 supercell at one k-point, with the atoms held where r²SCAN left them after a search in PBEsol, and corrected for its size", "program": "VASP 6.6.1, with our DFT code for the band gap and the permittivities, and pydefect 0.10.1 for the correction"}, "notes": ["Charges from +1 to −1 were calculated, in a supercell of 72 atoms whose images lie 10.0 Å apart. There, at one mean-value k-point, away from Γ, VASP relaxed nine defect structures with PBEsol, and then, with r²SCAN, the best at each charge that the defect held. A relaxation stops, often at its first step in the second functional, once it is predicted to gain under 4 meV more in the first or 8 meV in the second, and that gain is counted. One that runs out of steps may have up to 50 meV left. The size correction (after Kumagai and Oba) uses a static permittivity of 6.1 to 10.9 by axis.", "Only the nearest neighbours are listed, so longer bonds may be left out.", "A shallow level's depth isn't the hybrid's own, since the model takes its mass and permittivity from the study in r²SCAN.", "The remaining notes are on the crystal's structure and ground state.", "r²SCAN puts Cu's and Ag's filled d levels too high, so such a compound's gap is typically 0.8 to 1.5 eV too narrow, and can close."], "caution": "Some of these results are doubtful; see the notes after them.", "values": {"host_band_gap_eV": 2.11, "stable_charges": [1, 0], "further_charges_may_be_stable": true, "transition_levels": [{"charges": "+1/0", "above_valence_band_eV": 2.05, "below_conduction_band_eV": 0.06, "kind": "shallow donor"}]}, "structure": {"cell": {"a": 5.023, "c": 10.606}, "sites": [["Ag", "2b", 0, 0, 0], ["As", "2c", "1/3", "2/3", 0.25], ["Te", "2d", "2/3", "1/3", 0.25], ["O", "12i", 0.0135, 0.3848, 0.1504]], "relaxed_in": "r²SCAN", "starting_structure": "a calculated one from the Alexandria database"}, "ground_state": {"method": "r²SCAN", "program": "our DFT code", "energy_above_hull_meV_per_atom": 0, "magnetic_order": "none"}, "notes_on_the_results": {"notes": ["VASP then ran HSE06 on two of the defect's structures and on the perfect cell, with the atoms held. Those are the states that were stable in r²SCAN or might become so, and the hybrid hasn't tested any other charge. The valence-band top is the perfect cell's highest level, moved by r²SCAN's step from its k-point to the true top, and the gap of 2.1 eV is HSE06's by our DFT code. These values leave out spin–orbit coupling, which narrows the ground state's gap by 0.05 eV.", "As the Fermi level rises through the gap, the defect's charge goes from +1 to 0. (+1/0) is shallow: no deeper state of its electron was found, and a hydrogen-like model with a calculated band mass of 0.35 free-electron masses binds it by roughly 0.059 eV. No negative state was found to be stable in the gap.", "Counting from the valence-band top, the study from r²SCAN's energies, in the same gap, has (+1/0) shallow, about 0.059 eV from the conduction-band bottom by a hydrogen-like model.", "At a charge of +1, it has 6 O at 2.50 Å, where Ag had 6 O at 2.48 Å.", "In HSE06 some of the charge is in a band at a charge of 0, so that state is left out.", "At a charge of −1 the extra electrons spread widely from each of the search's usual starting structures that settled in PBEsol, whose conduction band lies too low. So three distorted starting structures were relaxed again at a k-point where that band lies 0.91 eV higher. None gave a settled structure with those electrons localised in the gap. A DX centre isn't ruled out.", "These further numbers aren't settled. A state at a charge of 0 isn't counted, since some of the charge is in a band. If it is counted, then by HSE06's own states, at +1 and 0, (+1/0) lies 0.32 eV inside the conduction band. The energy of so spread an electron depends on the cell. At its one k-point, the perfect crystal's lowest empty level lies 0.49 eV above the conduction-band bottom, and the electron gains up to 0.14 eV by exchange with itself."], "on_the_method": {"known_error": "Twenty donors' levels were 0.13 eV from measured ones on average, but the eight deeper than 0.1 eV were 0.3 off and the worst 1.2."}}, "run_times": {"this_property": ["Our DFT code, r²SCAN single point (18 atoms, 48 k-points): 11 s on 4 vCPUs (Intel Xeon).", "Our DFT code, HSE06 single point with band energies (18 atoms, 75 k-points, bands at 3 k-points): 97 s on 16 vCPUs (Intel Xeon).", "Our DFT code, r²SCAN single point with band energies (18 atoms, 108 k-points, bands at 4 k-points): 17 s on 4 vCPUs (Intel Xeon).", "Our DFT code, r²SCAN DFPT Γ-point phonons, permittivity and Born charges with their ground state (18 atoms, 108 k-points, further k-points of its own for the field's response): 1.8 min on 16 vCPUs (Intel Xeon).", "pydefect, finite-size charge corrections, 10 runs: 2 to 3 s each on 4 vCPUs (AMD EPYC), summing to 22 s.", "Its runs, timed or not, include those on the perfect crystal, and the semilocal search for the defect's structures."]}}